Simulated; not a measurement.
{"formula": "ZrRhAu", "space_group": "I4mm", "property": "optical response and colour of a metal", "method": {"name": "r²SCAN", "program": "dft", "known_error": "In our tests on 21 metals, its reflectance near 633 nm missed the measured one by 4 percentage points in the median, but by 19 to 28 in copper, TiN and AuAl₂, and in an earlier test by 38 in VN."}, "notes": ["The spectrum is that of independent particles, without local fields or spin–orbit coupling. The free electrons' damping isn't calculated, but taken as 0.1 eV. The transitions between bands are smeared by 0.1 eV, and their lifetimes, which would smooth peaks and dips, are left out.", "A reflectance is a flat surface's at normal incidence, and the colour is that of its mirror reflection in daylight. They and ε are means over polarisations. The film is free-standing and has that mean ε, and the sunlight is AM1.5G. The sphere is far smaller than the wavelength, and a value for a range is a mean over photon energy.", "r²SCAN puts the filled d bands of Au too high, so any transitions from them begin too low, in a true metal by some tenths of an eV.", "The lowest plasmon is taken as the first energy at which ε₁ rises through zero with an ε₂ under 2, or under 5 if that zero is sharp. The strongest peak of energy loss can lie far higher. Over 8 eV ε₁ often grazes zero, so the plasmon can be many eV wide, and another zero could have counted. Its energy hasn't been tested against measurement."], "values": {"unscreened_plasma_energy_of_free_electrons_eV": 3.32, "least_unscreened_plasma_energy_over_polarisations_eV": 2.73, "polarisation_of_plasmon_and_onset": "across c", "lowest_plasmon_eV": 11.52, "interband_onset_eV": null, "reflectance_percent": {"450 nm": 47, "550 nm": 43, "633 nm": 40, "650 nm": 39}, "permittivity_at_633_nm": {"ε1": 13, "ε2": 11}, "interband_ε2": {"0.5 eV": 55, "0.75 eV": 43, "1 eV": 27, "1.25 eV": 13, "1.5 eV": 7.1, "2 eV": 11, "3 eV": 28, "5 eV": 11}, "colour_CIELAB": {"L*": 72, "a*": -1, "b*": -5, "C*": 5}, "sunlight_absorbed_by_an_opaque_piece_percent": 51, "daylight_through_a_10_nm_film_percent": 28, "width_of_hyperbolic_range_eV": 0.0, "absorption_of_a_small_sphere_in_water_um2_per_um3": {"400 to 700 nm": 7.2, "700 to 1350 nm": 7.2}, "mean_interband_ε2_from_800_to_2500_nm": 27}, "structure": {"cell": {"a": 3.444, "c": 8.897}, "sites": [["Zr", "2a", 0, 0, 0], ["Rh", "2a", 0, 0, 0.3546], ["Au", "2a", 0, 0, 0.6756]], "relaxed_in": "r²SCAN", "starting_structure": "a calculated one from the Alexandria database"}, "ground_state": {"method": "r²SCAN", "program": "dft", "energy_above_hull_meV_per_atom": 40, "magnetic_order": "none"}, "notes_on_the_results": {"notes": ["The free electrons' plasma energy is 3.32 eV (3.6 across c and 2.7 along c). The plasmon is given for light polarised across c, where the crystal conducts best. That polarisation's ε₁ first rises through zero at 1.37 eV, but with an ε₂ of 8.2 that is too damped to count as a plasmon. The lowest zero that is sharp, or has little loss, is the plasmon at 11.52 eV.", "Up to 8 eV, the mean ε₂ of the transitions between bands has a local peak of 28 at 3.1 eV. For light polarised across c, the ε₂ of the transitions between bands is already over 1 at 0.3 eV, the lowest energy that is looked at, so no onset is given. A clear window, in which it stays under 1 just above the plasmon, is looked for only where the plasmon lies under 5 eV.", "Between 0.5 and 5 eV, a small sphere of it in water absorbs with its most prominent peak at 1.36 eV, where its cross-section for each volume is 15 μm² per μm³ and ε is −0.75 + 8.4i for the polarisation that absorbs most. By 5 eV that cross-section has risen further, to 47. The sphere's plasmon needs ε₁ near −3.5 and a small ε₂.", "From 3.73 eV to 4.47 eV, ε₁ is negative for one polarisation and positive for another, and that is the widest of several such stretches. But to count as hyperbolic it has to be larger in size than ε₂ in both, and no such range is 0.05 eV wide. Within that stretch it comes nearest at 4.10 eV, where ε is −4.7 + 19i across c and 4.2 + 17i along c."]}, "run_times": {"this_property": ["r²SCAN single point with independent-particle optics (3 atoms, 1,125 k-points, 52 bands, k·p interpolation between the k-points): 39 s on 4 vCPUs (AMD EPYC)."]}}